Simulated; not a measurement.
{"formula": "BN", "space_group": "F-43m", "property": "relaxed structure and ground state", "method": {"name": "r²SCAN+D3", "program": "dft", "in_general": "The crystal is relaxed with density functional theory in a plane-wave PAW code, using r²SCAN+D3, with spin. That is r²SCAN, a meta-GGA functional, with the D3(BJ) correction for dispersion forces. DFT starts from a learned potential's guess (PET-MAD or PET-OMat) where that lies near the starting structure, and from the starting structure too where the guess goes far. A few collinear magnetic orders are tried wherever a moment survives, and the relaxation keeps the starting symmetry unless such an order lowers it. All this is at 0 K, for perfectly ordered crystals, without zero-point energy, spin–orbit coupling or a Hubbard U. D3 adds an attraction between pairs of atoms, whose strength goes by their elements and their numbers of neighbours. It is used with Becke–Johnson damping and without its three-body term. D4 has one, but its pair terms differ too, since they depend on charges and have other fitted numbers. In the binding between layers, chains or molecules, that difference outweighed the triples in about half of 38 crystals that we compared. For some elements the pairs' strength can change abruptly with the number of neighbours, which put steps of up to 75 meV per atom in the energies of their measured crystals as we scaled the cells. Such steps turned up with Cr, Mn, Fe, Co, Ni, Ge, Mo, Tc, Ru, Pd, In, Sn, W, Re, Tl and Pb, though seldom with some of them."}, "values": {"volume_Å3_per_atom": 5.84, "density_g_per_cm3": 3.53, "formation_energy_eV_per_atom": -1.37, "band_gap_eV": 5.01, "least_direct_gap_eV": 9.62, "magnetic_order": "none"}, "structure": {"cell": {"a": 3.601}, "sites": [["B", "4a", 0, 0, 0], ["N", "4c", 0.25, 0.25, 0.25]], "relaxed_in": "r²SCAN+D3", "starting_structure": "a measured one from the Crystallography Open Database", "before_relaxation": {"space_group": "F-43m", "cell": {"a": 3.615}, "sites": [["B", "4a", 0, 0, 0], ["N", "4c", 0.25, 0.25, 0.25]]}}, "measured": ["Measured at an unlisted temperature: a = 3.615 Å (Wyckoff, Crystal Structures, volume 1, 1963; COD 9008834). That crystal was made under high pressure. The relaxed volume is 1.2% smaller."], "notes_on_the_results": {"notes": ["Relaxed BN: space group F-43m, 2 atoms in the primitive cell, 5.84 Å³ per atom, 3.53 g/cm³", "Neighbours: B has 4 N at 1.56 Å. N has 4 B at 1.56 Å.", "Formation energy: −1.370 eV per atom, from α-rhombohedral B (space group R-3m) and N₂ molecules.", "Magnetism: no moments survive from a start with parallel spins.", "Band gap (r²SCAN+D3): 5.01 eV, indirect, from Γ to X. The least direct gap is 9.62 eV, at Γ."]}, "run_times": {"this_calculation": ["r²SCAN+D3 single point, 2 runs (2 atoms): 2 s (15×15×15 k-mesh) and 6 s (9×9×9 k-mesh, spin-polarised) on 4 vCPUs (Intel Xeon).", "r²SCAN+D3 relaxation (2 atoms, 9×9×9 k-mesh, 4 steps): 6 s on 4 vCPUs (Intel Xeon).", "r²SCAN+D3 single point with band energies, 2 runs (2 atoms, 9×9×9 k-mesh): 1 s (bands at 5 k-points) and 2 s (bands at 146 k-points) on 4 vCPUs (Intel Xeon).", "s-dftd3, D3 dispersion energies at several volumes (2 atoms): 1 s on 4 vCPUs (AMD EPYC).", "Together these used 72 vCPU-seconds."]}}